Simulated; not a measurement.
{"subject": "Segregation of P in place of Ti to the (011) twin boundary of TiSi2 (C54)", "series": ["Guests in place of Ti at the (011) twin boundary of TiSi2 (C54), in which the guest changes", "P in place of Ti at the grain boundaries of TiSi2 (C54), in which the boundary changes"], "method": "Plane-wave PAW r²SCAN, at a cutoff of 360 eV, with no spin–orbit coupling, zero-point energy or entropy. The periodic cell has 192 sites and one guest for every 1.13 nm² of the boundary, 11.2 Å from its images. Its size is fixed, and its second boundary, whose atoms are held, is 12.0 Å away. The learned potential PET-MAD proposed forms at the boundary from 24 starts. r²SCAN relaxed 2 of those forms, mostly the likeliest to be lowest. The perfect crystal, in a cell of 96 sites, was searched likewise. Throughout, the perfect crystal included, the guest replaces one Ti atom. It may prefer another sort of site, which isn't compared here. A guest beside a vacancy wasn't tried, and a large one may lie lower there. Relaxations ran to 0.015 eV/Å, looser than the program's default, on 4 k-points with a Gaussian smearing of 0.25 eV. Each energy is a single point on 22 k-points, at a smearing of 0.15 eV, with a search for lower electronic states, extrapolated to no smearing. In those the program solves a few k-points and interpolates to the rest, which isn't its default, and the search's trials take a coarser mesh. The other cells' meshes are about as dense. The other methods are such single points on r²SCAN's lowest structures, scaled to their own volume of TiSi2: PBEsol (330 eV, lengths × 0.996) and RPBE (330 eV, lengths × 1.0114). Neighbours are an element's atoms up to 1.25 times as far as its nearest. A segregation energy is a form's energy less that of the guest's lowest form in the perfect crystal, so a negative one means that the boundary binds it. Whether the guest would dissolve or precipitate isn't tested.", "known_errors": "In our tests on 6 cases in conducting compounds, twice the area moved the lowest segregation energy by 0.03 eV on average (3% of the mean size, and at most 0.05 eV), and the change in the work of separation by 0.02 eV on average (2% of the mean size, and at most 0.03 eV). Harder searches on other potentials found a form over 0.05 eV lower, in the bulk or at the boundary, in 1 of 20 random cases, and on the faces in 1 of 20. The wider cells were of NiAl, RuAl and TiN, the searches were in those, ZrN and TaN, and neither had a silicide or an antisite.", "lab_check": "Too few measurements could be compared to pass or fail our segregation energies in conducting compounds. Against the only one, a loosely measured free energy in NiAl, r²SCAN bound the guest too strongly, by 438% of the measured size.", "clean_boundary": {"method": "r²SCAN", "crystal": "C54", "disorientation_deg": 88.03, "energy_J_m2": 0.273, "excess_volume_A": 0.12, "work_of_separation_J_m2": 3.71, "roomiest_hole_radius_A": 2.19, "roomiest_hole_radius_in_the_bulk_A": 1.74, "repeat_in_coincidence_cells": 1, "found_by": "A search of 1,394 trials on interatomic potentials, ranked by the learned PET-MAD, varied the grains' slide, the boundary's number of atoms and its repeat, at the crystal's composition. r²SCAN relaxed the lowest candidates, and this is the lowest of those that ended soundly, or the simplest that ties with it."}, "in_the_perfect_crystal": [{"form": "in place of Ti", "r²SCAN": {"site_without_the_guest": {"neighbours": "10 Si at a mean 2.67 Å and 4 Ti at a mean 3.19 Å", "Voronoi_volume_A3": 14.0}, "guest_off_that_site_A": 0.76, "guest_to_neighbours_A": {"Si": [2.21, 2.21], "Ti": [2.7, 2.73]}, "guest_Voronoi_volume_A3": 15.2, "largest_move_of_the_host_A": 0.27, "guest_Bader_charge_e": -1.41}}], "at_the_boundary": [{"form": "in place of Ti, 0.6 Å from the plane (the roomiest site)", "such_places_per_nm2": 7.07, "r²SCAN": {"site_without_the_guest": {"neighbours": "10 Si at a mean 2.71 Å and 4 Ti at a mean 3.23 Å", "Voronoi_volume_A3": 15.1}, "guest_off_that_site_A": 0.82, "guest_to_neighbours_A": {"Si": [2.29, 2.52, 2.53, 2.76], "Ti": [2.72, 2.73]}, "guest_Voronoi_volume_A3": 15.9, "largest_move_of_the_host_A": 0.35, "guest_Bader_charge_e": -0.99, "segregation_energy_eV": -0.84}}, {"form": "in place of Ti, 3.6 Å from the plane (the tightest site)", "such_places_per_nm2": 14.13, "r²SCAN": {"site_without_the_guest": {"neighbours": "10 Si at a mean 2.66 Å and 4 Ti at a mean 3.21 Å", "Voronoi_volume_A3": 13.9}, "guest_off_that_site_A": 0.76, "guest_to_neighbours_A": {"Si": [2.21, 2.22], "Ti": [2.6, 2.88]}, "guest_Voronoi_volume_A3": 14.9, "largest_move_of_the_host_A": 0.27, "guest_Bader_charge_e": -1.41, "segregation_energy_eV": -0.2}}], "lowest_form": {"segregation_energy_eV": {"r²SCAN": -0.84, "PBEsol": -0.87, "RPBE": -0.75}, "agreement": "The methods agree on the sign. In r²SCAN, PBEsol and RPBE the boundary binds the guest. They span 0.12 eV, or 14% of the largest."}, "cohesion": {"method": "The cell is parted at the weakest cut that was found for the clean boundary (others may be as weak) by 13 Å of vacuum, with a dipole correction, and relaxed. The change in the work of separation is the guest's energy on the faces less that in its lowest form at the boundary (Rice and Wang's measure), so a positive one strengthens it and a negative one embrittles it. This is ideal brittle parting, with no plasticity, and it matters only as far as the guest gathers there. r²SCAN relaxed 4 of the potential's forms on the faces.", "lab_check": "Too few measurements could be compared to pass or fail our changes to cohesion in conducting compounds. r²SCAN had the right sign for 0 of 2 guests that mechanical tests find to strengthen NiAl's boundaries, or for 2 of 2 with the guest left where the cut finds it. No other compound was checked.", "doubts": ["Some of these results are doubtful; see the notes after them."], "with_the_guest_in_its_lowest_form_on_or_just_under_either_face": {"form": "in the outermost plane of a face, with one Ti site left empty 3.0 Å away", "r²SCAN": {"site_without_the_guest": {"neighbours": "6 Si at a mean 2.64 Å and 3 Ti at a mean 3.21 Å"}, "guest_off_that_site_A": 2.95, "guest_to_neighbours_A": {"Si": [2.18, 2.62], "Ti": [2.38, 2.58]}, "largest_move_of_the_host_A": 0.41, "guest_Bader_charge_e": -1.27, "change_in_work_function_eV": 0.04, "segregation_energy_eV": -4.08}, "change_in_work_of_separation_eV_per_guest": {"r²SCAN": -3.24, "PBEsol": -2.89, "RPBE": -2.95}, "at_this_coverage": {"r²SCAN": {"J_m2": -0.46, "percent_of_the_clean_work": -12.4}}, "agreement": "The methods agree on the sign. In r²SCAN, PBEsol and RPBE it lowers the work of separation of the boundary. They span 0.35 eV, or 11% of the largest."}, "with_the_guest_left_where_that_cut_finds_it": {"form": "in place of Ti, 1.7 Å beneath the outermost plane of a face, though open to the vacuum", "r²SCAN": {"site_without_the_guest": {"neighbours": "6 Si at a mean 2.64 Å and 3 Ti at a mean 3.21 Å"}, "guest_off_that_site_A": 0.68, "guest_to_neighbours_A": {"Si": [2.33, 2.43, 2.5, 2.77], "Ti": [2.57, 2.91]}, "largest_move_of_the_host_A": 0.24, "guest_Bader_charge_e": -1.03, "change_in_work_function_eV": 0.09, "segregation_energy_eV": -3.68}, "change_in_work_of_separation_eV_per_guest": {"r²SCAN": -2.84, "PBEsol": -2.64, "RPBE": -2.59}, "at_this_coverage": {"r²SCAN": {"J_m2": -0.4, "percent_of_the_clean_work": -10.8}}, "agreement": "The methods agree on the sign. In r²SCAN, PBEsol and RPBE it lowers the work of this parting, which isn't the easiest. They span 0.25 eV, or 9% of the largest."}, "notes_on_the_results": {"doubts": ["Relaxed again without the guest, the host of the lowest form on the faces ends in another form, 0.18 eV below the clean parted cell in r²SCAN. The guest's energies there count from that host. If it takes that form only once the guest has gone, they're too high by as much.", "Relaxed again without the guest, the host of the form that the cut leaves ends in another form, 0.18 eV below the clean parted cell in r²SCAN. The guest's energies there count from that host. If it takes that form only once the guest has gone, they're too high by as much."]}}, "structure": {"about": "The lowest form at the boundary, relaxed in r²SCAN, in Å, from the guest outwards. The boundary is normal to z.", "cell": [[9.558, 5.923, 0.0], [-9.558, 5.923, 0.0], [0.0, 0.0, 23.911]], "atoms": "P 0.00 0.00 0.00; Si 0.13 -1.54 1.69; Si 1.28 1.65 1.40; Si -2.41 -0.40 0.66; Ti 1.31 -2.33 -0.52; Ti -1.01 0.69 2.44; Si 2.66 -0.44 0.59; Si -0.91 2.70 0.59; Si -2.32 -0.35 -1.74; Si 0.16 -1.34 -2.66; Si 2.55 -0.38 -1.75; Si -0.90 2.58 -1.72; Si 1.28 1.65 -2.56; Si -1.09 -3.37 0.60; Si 1.35 -0.19 3.44; Ti -1.05 0.72 -3.64; Si -1.03 -3.31 -1.70; Ti 1.38 3.60 -0.55; Ti -2.26 -2.27 2.51; Si -3.41 1.68 1.44; Ti -3.39 -2.39 -0.56; Ti 2.52 -2.25 2.50; Si 0.16 2.77 3.41; Ti 3.72 0.74 2.46; Si -3.42 1.67 -2.56; Si 3.73 2.62 0.59; Si 1.34 -4.28 1.44; Ti -4.64 0.62 -0.55; Si 1.35 -0.19 -4.54; Si -1.04 -1.23 4.49; Ti -2.25 -2.23 -3.58; Si 0.16 -3.25 3.53; Si -3.44 -0.21 3.43; Si 3.73 2.62 -1.71; Si 0.16 4.65 1.49; Ti -3.38 3.52 -0.56; Ti 2.52 -2.24 -3.61; Ti 4.88 0.60 -0.56; Ti -2.24 3.69 2.47; Si 3.73 -3.30 0.60; Si -4.66 -1.33 1.45; Ti 2.52 3.69 2.49; Si 1.35 -4.26 -2.54; Ti 3.75 0.74 -3.59; Si 3.73 -3.30 -1.71; Si -2.23 1.73 4.46; Si 0.14 4.62 -2.57; Si 4.94 -1.32 1.45; Si 0.17 2.77 -4.54; Ti 0.12 -5.35 -0.55; Si 2.53 1.75 4.47; Si -4.63 -1.30 -2.55; Ti 0.15 0.82 5.43; Si 0.16 -3.15 -4.53; Ti -2.24 3.69 -3.58; Si -3.45 -0.20 -4.53; Si 4.92 -1.31 -2.55; Ti 2.52 3.70 -3.59; Si -1.04 -1.22 -5.60; Ti -1.05 -5.20 2.50; Si 3.74 -1.22 4.48; Ti 1.35 -2.14 5.44; Si -2.25 1.75 -5.59; Ti -5.81 0.73 2.48; Si 2.53 1.76 -5.58; Si -4.62 2.76 3.44; Ti -1.04 -5.18 -3.58; Si 6.12 1.63 1.45; Si -2.26 -4.19 4.50; Si -1.04 4.70 4.48; Ti 0.15 0.83 -6.53; Si 4.93 2.75 3.44; Si 2.54 -4.18 4.49; Ti 1.34 3.79 5.43; Si -2.24 -0.09 6.38; Ti -3.43 -2.13 5.43; Si 3.74 -1.21 -5.59; Si 6.13 1.64 -2.56; Si 2.53 -0.09 6.38; Ti -5.82 0.74 -3.59; Si 6.10 -0.20 3.43; Ti 1.35 -2.14 -6.55; Si -4.62 2.76 -4.54; Si -7.02 -0.34 0.60; Si -1.04 2.86 6.38; Si -1.04 -3.07 6.39; Ti -4.62 0.82 5.43; Si -7.03 -0.34 -1.71; Si 4.93 2.77 -4.54; Si -2.24 -4.17 -5.58; Si 7.32 -0.37 0.60; Si -1.04 4.71 -5.58; Ti 4.92 0.82 5.44; Si 2.53 -4.17 -5.59; Ti -3.43 3.78 5.42; Si -5.82 -1.22 4.48; Ti 0.15 -5.11 5.46; Si 0.16 -1.11 7.43; Si 7.32 -0.36 -1.71; Si 6.12 -0.20 -4.53; Ti 1.35 3.80 -6.54; Ti -3.43 -2.13 -6.54; Si 1.33 1.86 7.43; Si -2.25 -0.09 -7.49; Si 2.53 -0.09 -7.49; Si 3.74 2.87 6.39; Si 3.74 -3.06 6.39; Ti -4.63 0.83 -6.54; Si -1.04 2.87 -7.49; Si -5.82 -1.21 -5.59; Si -1.04 -3.06 -7.49; Ti 4.93 0.83 -6.53; Ti 0.15 -5.09 -6.54; Ti -3.43 3.79 -6.53; Si -3.44 1.85 7.43; Ti -1.03 0.92 8.38; Si 1.34 -4.07 7.43; Si 0.16 -1.10 -8.53; Si -4.62 -1.11 7.43; Si 1.34 1.86 -8.53; Si 3.74 2.87 -7.49; Si 0.16 4.81 7.43; Si 3.74 -3.05 -7.49; Ti -2.25 -2.04 8.38; Si -8.21 -0.20 3.46; Ti 2.53 -2.04 8.38; Si 4.94 -1.11 7.43; Ti 3.75 0.92 8.37; Si -3.44 1.86 -8.53; Si -8.22 -0.19 -4.54; Si -7.02 -0.10 6.39; Ti -2.25 3.88 8.38; Si 1.35 0.00 9.41; Si 1.34 -4.07 -8.54; Ti 2.53 3.88 8.38; Ti -1.03 0.92 -9.48; Si 7.31 -0.10 6.39; Si -4.62 -1.10 -8.54; Si 6.12 1.85 7.43; Si 0.16 4.82 -8.54; Ti -1.03 -5.00 8.38; Si 0.14 2.96 9.41; Si 0.14 -2.96 9.41; Si 4.94 -1.10 -8.53; Ti -2.25 -2.04 -9.48; Si -3.43 0.00 9.41; Ti 2.53 -2.04 -9.48; Ti -5.81 0.92 8.38; Ti 3.75 0.92 -9.48; Si -7.02 -0.09 -7.50; Si -1.03 -0.96 10.25; Si 7.32 -0.09 -7.49; Ti -2.25 3.89 -9.48; Ti 2.53 3.89 -9.48; Si 1.35 0.00 -10.52; Si 6.12 1.86 -8.53; Si -2.25 2.00 10.25; Si 2.53 2.00 10.25; Ti -1.03 -5.00 -9.48; Si -4.63 2.96 9.41; Si -4.63 -2.96 9.41; Si 0.14 2.96 -10.52; Si 0.14 -2.96 -10.52; Si 3.75 -0.96 10.25; Si -3.43 0.00 -10.52; Ti -5.81 0.92 -9.48; Si -2.25 -3.92 10.25; Si 6.13 0.00 9.41; Si 2.53 -3.92 10.25; Si -1.03 4.96 10.25; Si -1.03 -0.96 -11.35; Ti 0.11 1.06 11.40; Ti 1.39 -1.90 11.40; Si -2.25 2.00 -11.35; Si 2.53 2.00 -11.35; Si -5.81 -0.96 10.25; Si -4.63 2.96 -10.52; Si -4.63 -2.96 -10.52; Si 3.75 -0.96 -11.35; Ti -3.39 -1.90 11.40; Ti 1.39 4.02 11.40; Si 6.13 0.00 -10.52; Si -2.25 -3.92 -11.35; Si 2.53 -3.92 -11.35; Ti -4.67 1.06 11.40; Ti 0.11 -4.86 11.40; Si -1.03 4.96 -11.35; Ti 4.89 1.06 11.40; Si -8.21 0.00 9.41; Si -5.81 -0.96 -11.35; Ti 6.16 -1.90 11.40; Si -8.21 0.00 -10.52"}, "run_times": ["relaxations with the learned potential PET-MAD, which propose the guest's sites, 3 runs (96 to 192 atoms): 131 to 286 s each on 16 vCPUs (AMD EPYC).", "r²SCAN relaxation, 15 runs (96 to 192 atoms): 70 to 1,400 s each on 8 vCPUs (AMD EPYC, Intel Xeon).", "r²SCAN single point, with a search for lower electronic states, in the DFT code, 2 runs (96 atoms): 284 to 979 s each on 8 vCPUs (AMD EPYC, Intel Xeon).", "PBEsol stresses of the perfect crystal, for its lattice, in the DFT code (6 atoms): 76 s on 16 vCPUs (AMD EPYC).", "PBEsol single point, with a search for lower electronic states, in the DFT code, 2 runs (96 atoms): 136 to 220 s each on 8 vCPUs (AMD EPYC).", "RPBE stresses of the perfect crystal, for its lattice, in the DFT code (6 atoms): 59 s on 16 vCPUs (AMD EPYC).", "RPBE single point, with a search for lower electronic states, in the DFT code, 2 runs (96 atoms): 115 to 164 s each on 8 vCPUs (AMD EPYC, Intel Xeon).", "r²SCAN single point, with a search for lower electronic states, in the DFT code, 3 runs (192 atoms): 32 to 56 s each on one H100.", "r²SCAN single point, with a search for lower electronic states, in the DFT code, 5 runs (192 atoms): 28 to 60 s each on one H200.", "PBEsol single point, with a search for lower electronic states, in the DFT code, 4 runs (192 atoms): 21 to 24 s each on one H200.", "PBEsol single point, with a search for lower electronic states, in the DFT code, 3 runs (192 atoms): 21 to 26 s each on one H100.", "RPBE single point, with a search for lower electronic states, in the DFT code, 4 runs (192 atoms): 23 to 29 s each on one H200.", "r²SCAN relaxation, 2 runs (192 atoms): 22 to 28 s each on one H100.", "RPBE single point, with a search for lower electronic states, in the DFT code, 3 runs (192 atoms): 26 to 28 s each on one H100."]}